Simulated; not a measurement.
{"formula": "OsCl3", "space_group": "R-3m", "property": "electric field gradients and quadrupole couplings", "method": {"name": "r²SCAN+rVV10", "program": "dft", "known_error": "These runs use the DFT code's usual PAW data, as the ground state did."}, "notes": ["The gradients are for atoms at rest. Vzz is the tensor's principal value of largest size. A coupling is the size of eQVzz/h, for the isotope's tabulated quadrupole moment Q (Stone, IAEA, INDC(NDS)-0833, 2021). A site's number counts its element's sites in the structure's order.", "Spin–orbit coupling is left out, which can move the gradients at and beside Os. In our tests it moved some heavy elements' by next to nothing, and Bi's in Bi₂Se₃ by over half.", "We haven't compared a gradient at Os with measurement, so the known error doesn't cover it.", "The gradient at Os depends on how its open d shell is filled, which spin–orbit coupling, left out here, can change. In our tests on four salts of Fe with nearly degenerate d orbitals, the splittings were mostly 1.6 to 3 times too large.", "The remaining notes are on the crystal's structure and ground state.", "Without a U, the gap in r²SCAN+rVV10 of a compound with moments on an open d shell can be several times too narrow.", "The magnetic orders were compared without spin–orbit coupling, which is strong on Os, and can change which is lowest.", "r²SCAN+rVV10 can choose the wrong magnetic order, or give one to a crystal that really has none."], "caution": "Some of these results are doubtful; see the notes after them.", "values": {"sites": {"Os": {"Vzz_1e21_V_per_m2": 22.6, "asymmetry": 0.92, "isotope": "189Os", "quadrupole_coupling_size_MHz": 469, "highest_NQR_line_MHz": 266}, "Cl1": {"Vzz_1e21_V_per_m2": 21.2, "asymmetry": 0.19, "isotope": "35Cl", "quadrupole_coupling_size_MHz": 41.8, "highest_NQR_line_MHz": 21.0}, "Cl2": {"Vzz_1e21_V_per_m2": -17.4, "asymmetry": 0.6, "isotope": "35Cl", "quadrupole_coupling_size_MHz": 34.4, "highest_NQR_line_MHz": 18.2}, "Cl3": {"Vzz_1e21_V_per_m2": -24.9, "asymmetry": 0.23, "isotope": "35Cl", "quadrupole_coupling_size_MHz": 49.1, "highest_NQR_line_MHz": 24.8}}}, "structure": {"cell": {"a": 9.992, "c": 20.4}, "sites": [["Os", "18h", 0.0838, 0.9162, 0.2724], ["Cl", "18h", 0.1067, 0.8933, 0.1631], ["Cl", "18h", 0.1063, 0.8937, 0.389], ["Cl", "18h", 0.1566, 0.8434, 0.7261]], "relaxed_in": "r²SCAN+rVV10", "starting_structure": "a guess, made by putting other elements into another crystal's structure, and relaxing or resizing it with learned potentials"}, "ground_state": {"method": "r²SCAN+rVV10", "program": "dft", "energy_above_hull_meV_per_atom": 39, "magnetic_order": "antiferromagnetic", "kind_of_order_is_decided_in_this_method": false}, "notes_on_the_results": {"notes": ["By Löwdin's projections in the DFT code, Os's d orbitals hold 6.56 electrons, and dxy + dx²−y² − (dxz + dyz)/2 − dz² is +0.25, with z along the axis of Vzz. These counts move charge from anions to cations, so they compare only between sites with like neighbours, and to about 0.03 electron. A positive imbalance makes Vzz more positive, but uneven p orbitals, which aren't counted, often outweigh it.", "The gradients are those of the magnetic state, whose order, uneven filling of the orbitals or slight distortion can give a site a gradient or an asymmetry that the structure's symmetry forbids. Where it makes a site's atoms differ, the largest is given. Vzz runs from −21.3 to +22.6 at Os and from −17.4 to −16.6 at Cl2. An NQR line leaves out the hyperfine field of that order, which would split it.", "Where the asymmetry is near 1, Vzz's sign and axis say little.", "The remaining notes are on the crystal's structure and ground state.", "The magnetic order is undecided, since the lowest states are too close to rank with confidence.", "The gap depends on the order: in r²SCAN+rVV10 and on the same k-points, another state, with a net moment of 0.3 μB per formula unit, has a gap that is 0.08 eV narrower.", "In its magnetic order, a distortion shifts atoms by up to 0.02 Å, which is averaged out in the structure that is given.", "Spin–orbit coupling takes the ground state's largest spin moment from 0.56 to 0.31 μB."]}, "run_times": {"this_property": ["r²SCAN+rVV10 single point with electric field gradients (24 atoms, 96 k-points, spin-polarised): 4.5 min on 16 vCPUs (Intel Xeon).", "r²SCAN+rVV10 single point (24 atoms, 96 k-points, spin-polarised): 5.4 min on 16 vCPUs (Intel Xeon).", "Together these used 2.7 vCPU-hours."]}}